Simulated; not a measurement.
{"formula": "Sr3Mg2Cu2P4", "space_group": "P-3m1", "property": "Bader charges", "method": {"name": "r²SCAN, with Bader's analysis of the density", "program": "our DFT code", "known_error": "In our tests on over 100 crystals, our DFT code's and VASP's mean charges of an element differed by 0.01 e in the median, and by about 0.3 e at most, in perchlorates, where our DFT code's match a calculation with all the electrons."}, "notes": ["Sites are numbered by element in the order of the structure's list, and are given only where an element's atoms differ by 0.05 e or more.", "A Bader charge is not an oxidation state: in a salt it's usually smaller, and in an alloy it also counts how the atoms share the space.", "Our own script averages the atoms' charges, and gives any maximum of the density on a bond between two like atoms of a non-metal or metalloid to those atoms."], "values": {"mean_charges_e": {"Sr": 1.43, "Mg": 1.61, "Cu": -0.05, "P": -1.85}, "charges_of_unlike_sites_e": {"P1": -1.39, "P2": -2.32}, "mean_basin_volumes_Å3": {"Sr": 18.6, "Mg": 6.4, "Cu": 17.3, "P": 34.0}}, "structure": {"cell": {"a": 4.19, "c": 15.743}, "sites": [["Sr", "1a", 0, 0, 0], ["Sr", "2c", 0, 0, 0.2664], ["Mg", "2d", "1/3", "2/3", 0.4406], ["Cu", "2d", "1/3", "2/3", 0.8665], ["P", "2d", "1/3", "2/3", 0.1332], ["P", "2d", "1/3", "2/3", 0.6093]], "relaxed_in": "r²SCAN", "starting_structure": "a calculated one, made by putting other elements into a structure from the Materials Project or the Crystallography Open Database and relaxing it with the learned potential PET-OMat"}, "ground_state": {"method": "r²SCAN", "program": "our DFT code", "energy_above_hull_meV_per_atom": 11, "magnetic_order": "none"}, "notes_on_the_results": {"notes": ["The remaining notes are on the crystal's structure and ground state.", "At its size, the gap in r²SCAN is typically 20 to 40% too narrow, by our tests, and can be under half the real one."]}, "run_times": {"this_property": ["Our DFT code, r²SCAN single point with Bader charges (11 atoms, 225 k-points): 20 s on 4 vCPUs (AMD EPYC)."]}}